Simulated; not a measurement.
{"formula": "Rb2TlScBr6", "space_group": "R-3", "property": "band gap", "method": {"name": "HSE06, without phonons or spin–orbit coupling, but for the values that name the coupling", "program": "dft", "known_error": "In our tests on ten halides of Tl or Pb, HSE06 without spin–orbit coupling missed the measured gap by 0.3 eV on average, either way."}, "notes": ["The change that spin–orbit coupling makes to the gap is from HSE06 made self-consistent with it.", "In our tests on five halides of Tl or Pb, HSE06's gap with the coupling was 0.4 to 1.0 eV narrower than the measured one.", "Coordinates of k are in the reciprocal axes of the conventional cell."], "structure": {"cell": {"a": 8.267, "c": 18.096}, "sites": [["Rb", "6c", 0, 0, 0.2545], ["Tl", "3a", 0, 0, 0], ["Sc", "3b", 0, 0, 0.5], ["Br", "18f", 0.0474, 0.4353, 0.2503]], "relaxed_in": "r²SCAN+rVV10", "starting_structure": "a calculated one from the Open Quantum Materials Database"}, "values": {"band_gap_eV": 3.99, "gap_type": "indirect, but nearly direct", "valence_top_at": "zone-boundary point k = (0.5, 0, 0.5)", "conduction_bottom_at": "zone-boundary point k = (0, 0, 1.5)", "least_direct_gap_eV": 4.01, "least_direct_gap_at": "zone-boundary point k = (0.5, 0, 0.5)", "band_gap_with_spin_orbit_eV": 3.83, "gap_type_with_spin_orbit": "indirect", "least_direct_gap_with_spin_orbit_eV": 3.87}, "ground_state": {"method": "r²SCAN+rVV10", "program": "dft", "energy_above_hull_meV_per_atom": 34, "band_gap_eV": 3.21, "band_gap_with_spin_orbit_eV": 3.11, "magnetic_order": "none"}, "notes_on_the_results": {"notes": ["The remaining notes are on the crystal's structure and ground state.", "Another structure of this formula, one from Alexandria in space group P2_1/c, lies 13 meV per atom below the crystal."]}, "run_times": {"this_property": ["HSE06 single point with band energies, 2 runs (10 atoms, 16 k-points): 18 s (bands at 2 k-points) and 20 s (bands at 4 k-points) on 16 vCPUs (Intel Xeon).", "HSE06+SOC single point with band energies (10 atoms, 16 k-points, bands at 2 k-points): 1.8 min on 16 vCPUs (Intel Xeon).", "Together these used 39 vCPU-minutes."]}}